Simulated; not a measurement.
{"formula": "SmSF", "space_group": "P4/nmm", "property": "Seebeck coefficient against doping and temperature", "of": {"carriers": "electrons"}, "method": {"name": "Boltzmann equation at a constant relaxation time, on HSE06's bands without spin–orbit coupling, as our own script fitted them to its levels and r²SCAN's", "program": "Our DFT code and BoltzTraP2 26.3.1", "known_error": "In our only tests with gaps over 1 eV in r²SCAN, on three oxides and TiCoSb, whose gaps reach 2.2 eV, it fell short of all 14 measured coefficients, typically by a third. Those tests were with spin–orbit coupling."}, "notes": ["BoltzTraP2 interpolated the bands from 222 k-points that symmetry leaves distinct, and misses further points near the edges by about 3 meV.", "Each mass is that of one parabolic band with as many electrons and the same conductivity or Seebeck coefficient.", "The values without an axis are for grains of all orientations side by side.", "While one sign of carrier conducts, the coefficient depends on how the relaxation time changes with energy, and not on its length. The second set of values has scattering in proportion to the density of states, which in doped crystals missed measurements by more, nearly always falling short, and sometimes had the wrong sign.", "The highest power factor is sought among the dopings of 10¹⁷ to 10²¹ per cm³ that give the coefficient the carriers' own sign, and leave the Fermi level within 0.5 eV of the gap.", "Doping only moves the Fermi level in the static crystal's bands, which is crude at 10²¹ per cm³. Phonon drag and polarons are left out, and whether the crystal can be so doped or so heated isn't calculated.", "The remaining notes are on the crystal's structure and ground state.", "Sm is calculated as trivalent, with its 4f electrons held in the core, so their moment and levels are left out. Its PAW file is pslibrary's, regenerated with an added f projector that was set by agreement with VASP.", "Sm's empty 4f level may really lie below the conduction band, and narrow the gap.", "The gap in r²SCAN is typically 20 to 30% too narrow, by our tests."], "caution": "Some of these results are doubtful; see the notes after them.", "values": {"net_doping_per_cm3": [1e+18, 1e+19, 1e+20, 1e+21], "seebeck_coefficient_microvolt_per_K": {"300 K": [-381, -192, -58, null], "600 K": [-471, -276, -107, null], "900 K": [-524, -327, -147, null]}, "seebeck_coefficient_with_scattering_by_density_of_states_microvolt_per_K": {"300 K": [-333, -152, -37, null], "600 K": [-424, -231, -75, null], "900 K": [-476, -280, -108, null]}, "seebeck_coefficient_by_axis_microvolt_per_K": {"a": {"300 K": [-381, -192, -58, null], "600 K": [-471, -276, -108, null], "900 K": [-524, -327, -147, null]}, "c": {"300 K": [-381, -193, -58, null], "600 K": [-471, -276, -107, null], "900 K": [-523, -326, -144, null]}}, "conductivity_over_relaxation_time_1e18_per_ohm_m_s": {"300 K": [0.075, 0.75, 7.3, null], "600 K": [0.074, 0.74, 7.2, null], "900 K": [0.073, 0.72, 7.1, null]}, "conductivity_over_relaxation_time_by_axis_1e18_per_ohm_m_s": {"a": {"300 K": [0.097, 0.96, 9.3, null], "600 K": [0.095, 0.95, 9.2, null], "900 K": [0.093, 0.93, 9.1, null]}, "c": {"300 K": [0.032, 0.32, 3.1, null], "600 K": [0.032, 0.32, 3.1, null], "900 K": [0.031, 0.31, 3.0, null]}}, "fermi_level_above_the_conduction_band_bottom_eV": {"300 K": [-0.05, 0.02, 0.18, null], "600 K": [-0.15, -0.02, 0.17, null], "900 K": [-0.28, -0.09, 0.15, null]}, "conductivity_mass_in_electron_masses": {"300 K": [0.38, 0.38, 0.39, null], "600 K": [0.38, 0.38, 0.39, null], "900 K": [0.39, 0.39, 0.4, null]}, "seebeck_mass_in_electron_masses": {"300 K": [0.42, 0.42, 0.42, null], "600 K": [0.42, 0.42, 0.42, null], "900 K": [0.42, 0.42, 0.42, null]}, "highest_power_factor_over_relaxation_time_1e10_W_per_m_K2_s": {"300 K": 3.0, "600 K": 8.5, "900 K": 15}, "doping_at_that_power_factor_per_cm3": {"300 K": 2e+19, "600 K": 7e+19, "900 K": 1e+20}, "seebeck_coefficient_at_that_power_factor_microvolt_per_K": {"300 K": -130, "600 K": -131, "900 K": -134}, "gap_of_these_bands_eV": 2.14}, "structure": {"origin_choice": 2, "cell": {"a": 3.875, "c": 6.878}, "sites": [["Sm", "2c", 0.25, 0.25, 0.2274], ["S", "2c", 0.25, 0.25, 0.6473], ["F", "2a", 0.75, 0.25, 0]], "relaxed_in": "r²SCAN", "starting_structure": "a measured one from the Crystallography Open Database"}, "ground_state": {"method": "r²SCAN", "program": "our DFT code", "energy_above_hull_meV_per_atom": 0, "magnetic_order_without_4f_moments": "none"}, "notes_on_the_results": {"notes": ["The bands are r²SCAN's, corrected by a fit to HSE06's own levels at 60 k-points. Near the edges the fit misses a point that is left out of it by about 6 meV, on average.", "The bands have a gap of 2.14 eV, against a gap of 1.65 eV in r²SCAN. The 4f electrons of Sm are held in the core. That leaves out their moments, which would scatter the carriers, and their levels, which may lie in the gap and trap them.", "Within 0.3 eV of their bottom, the conduction bands have minima at Γ (one valley).", "These bands leave out spin–orbit coupling, which our DFT code can't give with the PAW files that we made to hold 4f in the core. It would change the coefficient wherever it splits or moves a band's edge. In VASP's r²SCAN, the bands have a gap of 1.57 eV with it, and a gap of 1.65 eV without.", "A null Seebeck coefficient at one doping is where the Fermi level would lie over 0.5 eV beyond the gap, which wasn't calculated."]}, "run_times": {"this_property": ["Our DFT code, r²SCAN single point with band energies, 8 runs (6 atoms, 100 k-points): from 4 s (bands at 18 k-points) to 9 s (bands at 84 k-points) on 4 vCPUs (AMD EPYC), summing to 52 s.", "Gaussian-process model of a hybrid's correction to the bands, 3 runs: 1 to 2 s each on 4 vCPUs (AMD EPYC), summing to 4 s.", "Our DFT code, HSE06 single point with band energies, 2 runs (6 atoms, 75 k-points, light settings): 80 s (bands at 20 k-points) and 1.8 min (bands at 28 k-points) on 16 vCPUs (AMD EPYC).", "BoltzTraP2, band interpolation and Boltzmann transport (6 atoms, 5 bands, 222 irreducible k-points): 14 s on 4 vCPUs (AMD EPYC).", "BoltzTraP2, band interpolation and search for valleys (6 atoms, 5 bands, 222 irreducible k-points): 11 s on 4 vCPUs (Intel Xeon).", "Together these used 56 vCPU-minutes."]}}